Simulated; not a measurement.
{"formula": "Ca5Mg2Zn2Ga", "space_group": "P4/mbm", "property": "plasma frequency and Fermi velocity", "method": {"name": "r²SCAN", "program": "The DFT code and BoltzTraP2 26.3.1", "known_error": "In our tests on 28 metals, its plasma frequencies missed the measured ones by 13% in the median and were mostly too high, most of all in the magnets Fe and FeSn, at 1.7 and 2.6 times the measured."}, "notes": ["BoltzTraP2 interpolated the bands from 1764 irreducible k-points. The sums over the Fermi surface are at 300 K, without spin–orbit coupling. The plasma frequency is Drude's, unscreened. All electrons are taken to have one mean free path λ, which isn't calculated. Correlations that make electrons heavier are left out."], "structure": {"cell": {"a": 12.308, "c": 3.745}, "sites": [["Ca", "2c", 0, 0.5, 0.5], ["Ca", "8j", 0.0463, 0.1971, 0.5], ["Mg", "4g", 0.188, 0.688, 0], ["Zn", "4g", 0.3602, 0.8602, 0], ["Ga", "2a", 0, 0, 0]], "relaxed_in": "r²SCAN", "starting_structure": "a calculated one from the Alexandria database"}, "values": {"plasma_frequency_eV": 3.55, "rms_fermi_velocity_1e5_m_per_s": 4.44, "resistivity_times_mean_free_path_1e-16_ohm_m2": 20.2, "lowest_plasma_frequency_eV": 3.12, "highest_plasma_frequency_eV": 4.29, "resistivity_times_mean_free_path_along_best_axis_1e-16_ohm_m2": 14.8, "resistivity_times_mean_free_path_along_worst_axis_1e-16_ohm_m2": 24.6}, "ground_state": {"method": "r²SCAN", "program": "dft", "energy_above_hull_meV_per_atom": 106, "magnetic_order": "none"}, "notes_on_the_results": {"notes": ["The plasma frequency is 3.12 eV in the ab plane and 4.29 along c, with a root mean square of 3.55. On their own k-mesh, these sums have 0.69 states per eV and atom at the Fermi level.", "The resistivity times λ is 24.6 × 10⁻¹⁶ Ω m² in the ab plane and 14.8 along c, with a harmonic mean of 20.2."]}, "run_times": {"this_property": ["r²SCAN single point with band energies, 12 runs (20 atoms, 108 k-points): from 24 s (bands at 24 k-points) to 2.5 min (bands at 882 k-points) on 16 vCPUs (Intel Xeon), summing to 14 min.", "BoltzTraP2, band interpolation and Boltzmann transport, 6 runs (20 atoms, 13 bands): from 5 s (24 irreducible k-points) to 23 s (1,764 irreducible k-points) on 4 vCPUs (AMD EPYC), summing to 54 s.", "Together these used 3.8 vCPU-hours."]}}